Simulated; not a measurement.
{"formula": "Rb5AuI4", "space_group": "I4/mmm", "property": "spin–orbit splittings at the band edges", "method": {"name": "r²SCAN with spin–orbit coupling", "program": "dft", "known_error": "In our tests on 11 semiconductors with no atom heavier than tellurium, r²SCAN's split-off energies were typically 5% under the measured ones (in Carrier and Wei, arXiv:cond-mat/0403409), while its gaps are usually too narrow, and its spin splittings have had only one test against measurement (Sakano et al., arXiv:1205.3005)."}, "notes": ["The bands, and so the gap, were made self-consistent with spin–orbit coupling, with no atom moved.", "The crystal has an inversion, which with time reversal keeps every level twofold, so no band's spins are split.", "Coordinates of k are in the reciprocal axes of the conventional cell.", "The remaining notes are on the crystal's structure and ground state.", "In our tests on compounds of Rh, Ir, Pd, Pt or Au with oxygen or a halogen, the gap in r²SCAN+rVV10 was typically 30 to 50% narrower than HSE06's, which may itself be too wide."], "values": {"r²SCAN_gap_without_the_coupling_eV": 3.34, "r²SCAN_gap_with_the_coupling_eV": 3.25, "valence_top_at": "zone-boundary point k = (0.5, 0, 0.5)", "conduction_bottom_at": "zone-boundary point k = (0.5, 0, 0.5)", "valence_spin_splitting_meV": 0, "valence_spin_splitting_coefficient_α_eV_Å": 0, "conduction_spin_splitting_meV": 0, "conduction_spin_splitting_coefficient_α_eV_Å": 0}, "structure": {"cell": {"a": 5.116, "c": 36.087}, "sites": [["Rb", "2a", 0, 0, 0], ["Rb", "4e", 0, 0, 0.2001], ["Rb", "4e", 0, 0, 0.4034], ["Au", "2b", 0, 0, 0.5], ["I", "4e", 0, 0, 0.0993], ["I", "4e", 0, 0, 0.3014]], "relaxed_in": "r²SCAN+rVV10", "starting_structure": "a calculated one from the Alexandria database"}, "ground_state": {"method": "r²SCAN+rVV10", "program": "dft", "energy_above_hull_meV_per_atom": 29, "magnetic_order": "none"}, "notes_on_the_results": {"notes": ["Without the coupling, neither edge is a threefold level that lies clear of the other bands, so no split-off energy is given."]}, "run_times": {"this_property": ["r²SCAN single point, 2 runs (10 atoms): 9 s (25 k-points) and 9 s (81 k-points) on 4 vCPUs (Intel Xeon).", "r²SCAN single point with band energies, 2 runs (10 atoms, 25 k-points): 9 s (bands at 13 k-points) and 22 s (bands at 30 k-points) on 4 vCPUs (Intel Xeon).", "r²SCAN+SOC single point with band energies (10 atoms, 25 k-points, with a search for the band edges over many further k-points): 19 s on 16 vCPUs (Intel Xeon).", "Together these used 8.3 vCPU-minutes."]}}